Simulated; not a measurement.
{"formula": "Y3Zn9Ge2", "space_group": "Immm", "property": "optical response and colour of a metal", "method": {"name": "r²SCAN", "program": "dft", "known_error": "In our tests on 21 metals, its reflectance near 633 nm missed the measured one by 4 percentage points in the median, but by 19 to 28 in copper, TiN and AuAl₂, and in an earlier test by 38 in VN."}, "notes": ["The spectrum is that of independent particles, without local fields or spin–orbit coupling. The free electrons' damping isn't calculated, but taken as 0.1 eV. The transitions between bands are smeared by 0.1 eV, and their lifetimes, which would smooth peaks and dips, are left out.", "A reflectance is a flat surface's at normal incidence, and the colour is that of its mirror reflection in daylight. They and ε are means over polarisations. The film is free-standing and has that mean ε, and the sunlight is AM1.5G. The sphere is far smaller than the wavelength, and a value for a range is a mean over photon energy.", "The lowest plasmon is taken as the first energy at which ε₁ rises through zero with an ε₂ under 2, or under 5 if that zero is sharp. The strongest peak of energy loss can lie far higher. Over 8 eV ε₁ often grazes zero, so the plasmon can be many eV wide, and another zero could have counted. Its energy hasn't been tested against measurement."], "values": {"unscreened_plasma_energy_of_free_electrons_eV": 3.9, "least_unscreened_plasma_energy_over_polarisations_eV": 3.34, "polarisation_of_plasmon_and_onset": "along a", "lowest_plasmon_eV": 13.89, "interband_onset_eV": null, "reflectance_percent": {"450 nm": 57, "550 nm": 58, "633 nm": 57, "650 nm": 57}, "permittivity_at_633_nm": {"ε1": -0.92, "ε2": 23}, "interband_ε2": {"0.5 eV": 65, "0.75 eV": 48, "1 eV": 45, "1.25 eV": 34, "1.5 eV": 28, "2 eV": 23, "3 eV": 15, "5 eV": 8.1}, "plasmonic_quality_−ε1/ε2_at_633_nm": 0.04, "colour_CIELAB": {"L*": 81, "a*": -2, "b*": 0, "C*": 2}, "sunlight_absorbed_by_an_opaque_piece_percent": 38, "daylight_through_a_10_nm_film_percent": 18, "width_of_hyperbolic_range_eV": 0.0, "absorption_of_a_small_sphere_in_water_um2_per_um3": {"400 to 700 nm": 13, "700 to 1350 nm": 4.6}, "mean_interband_ε2_from_800_to_2500_nm": 43}, "structure": {"cell": {"a": 4.214, "b": 9.668, "c": 12.211}, "sites": [["Y", "2a", 0, 0, 0], ["Y", "4i", 0, 0, 0.3102], ["Zn", "2d", 0.5, 0, 0.5], ["Zn", "8l", 0, 0.2713, 0.1468], ["Zn", "8l", 0, 0.3729, 0.3398], ["Ge", "4h", 0, 0.2088, 0.5]], "relaxed_in": "r²SCAN", "starting_structure": "a calculated one from the Alexandria database"}, "ground_state": {"method": "r²SCAN", "program": "dft", "energy_above_hull_meV_per_atom": 111, "magnetic_order": "none"}, "notes_on_the_results": {"notes": ["The free electrons' plasma energy is 3.90 eV (4.7 along a, 3.6 along b and 3.3 along c). The plasmon is given for light polarised along a, where the crystal conducts best. That polarisation's ε₁ first rises through zero at 1.69 eV, but with an ε₂ of 22 that is too damped to count as a plasmon. The lowest zero that is sharp, or has little loss, is the plasmon at 13.89 eV.", "For light polarised along a, the ε₂ of the transitions between bands is already over 1 at 0.3 eV, the lowest energy that is looked at, so no onset is given. A clear window, in which it stays under 1 just above the plasmon, is looked for only where the plasmon lies under 5 eV.", "At 633 nm, by axis, ε is 2.9 + 23i along a, −4.7 + 18i along b and −0.95 + 28i along c. Depending on the polarisation, it reflects 54% along a, 57% along b and 60% along c, a contrast of 6 points.", "The absorption of a small sphere of it in water has no strong, clear peak between 0.5 and 5 eV, but rises to 66 μm² per μm³ by 5 eV. The sphere's plasmon needs ε₁ near −3.5 and a small ε₂.", "From 1.70 eV to 2.30 eV, ε₁ is negative for one polarisation and positive for another. But to count as hyperbolic it has to be larger in size than ε₂ in both, and no such range is 0.05 eV wide. Within that stretch it comes nearest at 2.15 eV, where ε is 4.4 + 25i along a, −0.22 + 17i along b and −4.9 + 28i along c."]}, "run_times": {"this_property": ["r²SCAN single point with independent-particle optics (14 atoms, 288 k-points, 144-point k-mesh for the optics, 175 bands, k·p interpolation between the k-points): 3.0 min on 4 vCPUs (Intel Xeon)."]}}